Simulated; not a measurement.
{"series": "A metal's adatom takes a ligand from the terrace and desorbs (the metal and its face: Ru on Ru(0001); the element that it takes: Cl; its other ligands, which are O atoms: 0; the atoms of that element on the cell's terrace: 1)", "what_changes": "the atoms of that element that it already has", "about": "These values are gathered from the members' own records, and the series may have further members that aren't given here. A pair of members is compared in the methods that have both. The methods disagree on it if two put it in opposite orders, each by more than any stated margin, and it's otherwise too close to tell if one is within that margin. Signs are counted likewise. A percentage is null where the mean size is within the margin. Agreement between methods doesn't show that they're right.", "quantities": [{"quantity": "the barrier to the ligand's uptake, from the lowest earlier minimum, in eV", "methods_and_checks": ["Plane-wave PAW DFT on slabs in the DFT code, with no zero-point terms. A learned potential proposed the structures, r²SCAN+rVV10 converged them, and any other method is a single point on those. This sort of step hasn't been checked against measurements. In a related check of 14 measured bonds of H, O, Cl and I atoms to metals, r²SCAN+rVV10 overbound by a mean 12% (28% in the four with a halogen), where RPBE erred by 5%. RPBE has no dispersion term, so can put a state that dispersion binds, as it does a large adsorbed molecule, far too high. The methods' agreement is therefore also counted without it. Each member's path starts from just one arrangement. So a difference of several tenths of an eV, or as much as a barrier itself, may only reflect the side from which the ligand comes, or a missed path."], "members": [{"member": "0", "note": "Its own record lists a doubt. Its path ends 0.31 eV above the lowest adsorbed product found.", "r²SCAN+rVV10": 0.47, "rev-vdW-DF2": 0.47, "RPBE": 0.41}, {"member": "1", "note": "Its own record lists a doubt. The barrier counts from before a move of 2.3 Å to the path's start, whose own saddle wasn't located. ", "r²SCAN+rVV10": 0.56, "rev-vdW-DF2": 0.59, "RPBE": 0.79}, {"member": "2", "note": "Only a part of the step has a saddle."}, {"member": "3", "note": "No path was found. It counts from a form of the surface 0.40 eV below the prepared one."}], "agreement": {"margin": 0.03, "all methods but RPBE": {"on_each_member's_sign": {"agree": 2, "disagree": 0}, "on_each_pair's_order": {"agree": 1, "disagree": 0}}, "all methods": {"on_each_member's_sign": {"agree": 2, "disagree": 0}, "on_each_pair's_order": {"agree": 1, "disagree": 0}}, "rev-vdW-DF2 against r²SCAN+rVV10": {"on_each_member's_sign": {"agree": 2, "disagree": 0}, "on_each_pair's_order": {"agree": 1, "disagree": 0}, "mean_difference": 0.015, "mean_absolute_difference_as_percent_of_the_mean_size": 2.9, "mean_absolute_difference_in_changes_between_members_as_percent_of_their_mean_size": 33.3}, "RPBE against r²SCAN+rVV10": {"on_each_member's_sign": {"agree": 2, "disagree": 0}, "on_each_pair's_order": {"agree": 1, "disagree": 0}, "mean_difference": 0.085, "mean_absolute_difference_as_percent_of_the_mean_size": 28.2, "mean_absolute_difference_in_changes_between_members_as_percent_of_their_mean_size": 322.2}}}, {"quantity": "the reaction energy of the ligand's uptake, to the lowest adsorbed product found, in eV", "methods_and_checks": ["Plane-wave PAW DFT on slabs in the DFT code, with no zero-point terms. A learned potential proposed the structures, r²SCAN+rVV10 converged them, and any other method is a single point on those. This sort of step hasn't been checked against measurements. In a related check of 14 measured bonds of H, O, Cl and I atoms to metals, r²SCAN+rVV10 overbound by a mean 12% (28% in the four with a halogen), where RPBE erred by 5%. RPBE has no dispersion term, so can put a state that dispersion binds, as it does a large adsorbed molecule, far too high. The methods' agreement is therefore also counted without it."], "members": [{"member": "0", "note": "Its own record lists a doubt.", "r²SCAN+rVV10": 0.06, "rev-vdW-DF2": 0.02, "RPBE": -0.34}, {"member": "1", "note": "Its own record lists a doubt.", "r²SCAN+rVV10": 0.17, "rev-vdW-DF2": 0.22, "RPBE": 0.35}, {"member": "2", "note": "Its own record lists a doubt.", "r²SCAN+rVV10": 1.1, "rev-vdW-DF2": 1.02, "RPBE": 0.87}, {"member": "3", "note": "Its own record lists a doubt. It counts from a form of the surface 0.40 eV below the prepared one.", "r²SCAN+rVV10": 0.19, "rev-vdW-DF2": 0.12, "RPBE": 0.19}], "agreement": {"margin": 0.03, "all methods but RPBE": {"on_each_member's_sign": {"agree": 3, "disagree": 0, "too_close_to_tell": 1}, "on_each_pair's_order": {"agree": 5, "disagree": 0, "too_close_to_tell": 1}}, "all methods": {"on_each_member's_sign": {"agree": 3, "disagree": 1}, "on_each_pair's_order": {"agree": 5, "disagree": 0, "too_close_to_tell": 1}}, "rev-vdW-DF2 against r²SCAN+rVV10": {"on_each_member's_sign": {"agree": 3, "disagree": 0, "too_close_to_tell": 1}, "on_each_pair's_order": {"agree": 5, "disagree": 0, "too_close_to_tell": 1}, "mean_difference": -0.035, "mean_absolute_difference_as_percent_of_the_mean_size": 15.8, "mean_absolute_difference_in_changes_between_members_as_percent_of_their_mean_size": 13.4}, "RPBE against r²SCAN+rVV10": {"on_each_member's_sign": {"agree": 3, "disagree": 1}, "on_each_pair's_order": {"agree": 5, "disagree": 0, "too_close_to_tell": 1}, "mean_difference": -0.113, "mean_absolute_difference_as_percent_of_the_mean_size": 53.3, "mean_absolute_difference_in_changes_between_members_as_percent_of_their_mean_size": 62.7}}}, {"quantity": "the desorption energy of the lowest adsorbed product found, in eV", "methods_and_checks": ["Plane-wave PAW DFT on slabs in the DFT code, with no zero-point terms. A learned potential proposed the structures, r²SCAN+rVV10 converged them, and any other method is a single point on those. This sort of step hasn't been checked against measurements. In a related check of 14 measured bonds of H, O, Cl and I atoms to metals, r²SCAN+rVV10 overbound by a mean 12% (28% in the four with a halogen), where RPBE erred by 5%. RPBE has no dispersion term, so can put a state that dispersion binds, as it does a large adsorbed molecule, far too high. The methods' agreement is therefore also counted without it."], "members": [{"member": "0", "note": "Its own record lists a doubt.", "r²SCAN+rVV10": 5.56, "rev-vdW-DF2": 5.88, "RPBE": 4.76}, {"member": "1", "note": "Its own record lists a doubt.", "r²SCAN+rVV10": 5.05, "rev-vdW-DF2": 5.28, "RPBE": 3.58}, {"member": "2", "note": "Its own record lists a doubt.", "r²SCAN+rVV10": 5.12, "rev-vdW-DF2": 5.08, "RPBE": 3.25}, {"member": "3", "note": "Its own record lists a doubt.", "r²SCAN+rVV10": 6.67, "rev-vdW-DF2": 6.35, "RPBE": 3.98}], "agreement": {"margin": 0.03, "all methods but RPBE": {"on_each_member's_sign": {"agree": 4, "disagree": 0}, "on_each_pair's_order": {"agree": 5, "disagree": 1}}, "all methods": {"on_each_member's_sign": {"agree": 4, "disagree": 0}, "on_each_pair's_order": {"agree": 4, "disagree": 2}}, "rev-vdW-DF2 against r²SCAN+rVV10": {"on_each_member's_sign": {"agree": 4, "disagree": 0}, "on_each_pair's_order": {"agree": 5, "disagree": 1}, "mean_difference": 0.0475, "mean_absolute_difference_as_percent_of_the_mean_size": 4.1, "mean_absolute_difference_in_changes_between_members_as_percent_of_their_mean_size": 41.3}, "RPBE against r²SCAN+rVV10": {"on_each_member's_sign": {"agree": 4, "disagree": 0}, "on_each_pair's_order": {"agree": 4, "disagree": 2}, "mean_difference": -1.71, "mean_absolute_difference_as_percent_of_the_mean_size": 30.5, "mean_absolute_difference_in_changes_between_members_as_percent_of_their_mean_size": 114.5}}}, {"quantity": "the reaction energy, to the product in the gas, in eV", "methods_and_checks": ["Plane-wave PAW DFT on slabs in the DFT code, with no zero-point terms. A learned potential proposed the structures, r²SCAN+rVV10 converged them, and any other method is a single point on those. This sort of step hasn't been checked against measurements. In a related check of 14 measured bonds of H, O, Cl and I atoms to metals, r²SCAN+rVV10 overbound by a mean 12% (28% in the four with a halogen), where RPBE erred by 5%. RPBE has no dispersion term, so can put a state that dispersion binds, as it does a large adsorbed molecule, far too high. The methods' agreement is therefore also counted without it."], "members": [{"member": "0", "note": "Its own record lists a doubt.", "r²SCAN+rVV10": 5.62, "rev-vdW-DF2": 5.91, "RPBE": 4.42}, {"member": "1", "note": "Its own record lists a doubt.", "r²SCAN+rVV10": 5.22, "rev-vdW-DF2": 5.5, "RPBE": 3.94}, {"member": "2", "note": "Its own record lists a doubt.", "r²SCAN+rVV10": 6.23, "rev-vdW-DF2": 6.1, "RPBE": 4.11}, {"member": "3", "note": "Its own record lists a doubt. It counts from a form of the surface 0.40 eV below the prepared one.", "r²SCAN+rVV10": 6.85, "rev-vdW-DF2": 6.46, "RPBE": 4.18}], "agreement": {"margin": 0.03, "all methods but RPBE": {"on_each_member's_sign": {"agree": 4, "disagree": 0}, "on_each_pair's_order": {"agree": 6, "disagree": 0}}, "all methods": {"on_each_member's_sign": {"agree": 4, "disagree": 0}, "on_each_pair's_order": {"agree": 4, "disagree": 2}}, "rev-vdW-DF2 against r²SCAN+rVV10": {"on_each_member's_sign": {"agree": 4, "disagree": 0}, "on_each_pair's_order": {"agree": 6, "disagree": 0}, "mean_difference": 0.0125, "mean_absolute_difference_as_percent_of_the_mean_size": 4.6, "mean_absolute_difference_in_changes_between_members_as_percent_of_their_mean_size": 44.5}, "RPBE against r²SCAN+rVV10": {"on_each_member's_sign": {"agree": 4, "disagree": 0}, "on_each_pair's_order": {"agree": 4, "disagree": 2}, "mean_difference": -1.82, "mean_absolute_difference_as_percent_of_the_mean_size": 30.4, "mean_absolute_difference_in_changes_between_members_as_percent_of_their_mean_size": 95.5}}}]}